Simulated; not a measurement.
{"formula": "C18H18Eu2N2O22", "space_group": "P-1", "property": "Mössbauer parameters", "of": {"nucleus": "151Eu"}, "method": {"name": "r²SCAN+rVV10", "program": "dft", "known_error": "In our tests its isomer shifts missed 26 measured ones by 1.3 mm/s on average, of a range of 14."}, "notes": ["The parameters are for atoms at rest. Velocities are for the γ ray of 21.54 keV. The coupling is eQVzz, for the ground level's tabulated quadrupole moment Q of +903 mb (Stone, IAEA, INDC(NDS)-0833, 2021).", "The isomer shift is against EuF₃, from the density at the nucleus by a straight line that is fitted to the measured shifts of 26 sites. It spreads the shifts of Eu(II) about half as widely again as they are measured. For Eu(III) it has held only in oxides and a fluoride. Beside Cl and Br, r²SCAN left that ion partly divalent, and its shift 4 mm/s too low. We haven't compared this nucleus's calculated couplings with measured ones.", "Spin–orbit coupling is left out, which can move the gradients at and beside Eu. In our tests it moved some heavy elements' by next to nothing, and Bi's in Bi₂Se₃ by over half.", "The gradients are those of the magnetic state, whose order, uneven filling of the orbitals or slight distortion can give a site a gradient or an asymmetry that the structure's symmetry forbids.", "The line was fitted to shifts from −13.6 to +0.8 mm/s, so one outside that range may be further off.", "The remaining notes are on the crystal's structure and ground state.", "r²SCAN puts Eu's filled 4f levels too high, which narrows the gap of a compound of divalent Eu or closes it, and its volume can be 5% too small. It also binds trivalent Eu too weakly, by about 0.6 eV for each Eu atom beyond its usual error, in our test against measurement.", "Beside the open 4f shell of trivalent Ce, Eu or Yb, the gap in r²SCAN+rVV10 usually opens at the 4f levels, and was 4 to 8 times too narrow in our tests on five oxides.", "r²SCAN+rVV10 can choose the wrong magnetic order, or give one to a crystal that really has none."], "caution": "The crystal's structure or ground state is in some doubt; see the notes after the results.", "structure": {"cell": {"a": 7.596, "b": 8.03, "c": 10.493, "alpha": 104.2, "beta": 101.05, "gamma": 92.85}, "sites": [["N", "2i", 0.163, 0.1138, 0.1783], ["H", "2i", 0.1258, 0.1281, 0.2723], ["H", "2i", 0.1379, 0.3701, 0.1865], ["H", "2i", 0.1847, 0.8558, 0.1684], ["H", "2i", 0.2646, 0.6775, 0.9701], ["H", "2i", 0.3291, 0.059, 0.8526], ["H", "2i", 0.302, 0.6048, 0.3464], ["H", "2i", 0.3129, 0.6061, 0.2001], ["H", "2i", 0.3812, 0.6928, 0.7793], ["H", "2i", 0.4623, 0.6936, 0.6524], ["Eu", "2i", 0.3028, 0.3168, 0.6282], ["C", "2i", 0.009, 0.0011, 0.4285], ["C", "2i", 0.0472, 0.5008, 0.4407], ["C", "2i", 0.1778, 0.2516, 0.1302], ["C", "2i", 0.2014, 0.9563, 0.1179], ["C", "2i", 0.2416, 0.2349, 0.0127], ["C", "2i", 0.258, 0.931, 0.9963], ["C", "2i", 0.2724, 0.3908, 0.9624], ["C", "2i", 0.2814, 0.0746, 0.9456], ["C", "2i", 0.477, 0.9526, 0.5521], ["O", "2i", 0.0446, 0.4694, 0.6621], ["O", "2i", 0.0581, 0.1257, 0.6662], ["O", "2i", 0.094, 0.1365, 0.4205], ["O", "2i", 0.2103, 0.472, 0.4559], ["O", "2i", 0.2278, 0.5315, 0.0266], ["O", "2i", 0.2901, 0.7774, 0.9276], ["O", "2i", 0.3434, 0.3735, 0.8622], ["O", "2i", 0.3588, 0.6686, 0.2943], ["O", "2i", 0.385, 0.0258, 0.6316], ["O", "2i", 0.4376, 0.6224, 0.7121], ["O", "2i", 0.4637, 0.1919, 0.4519]], "relaxed_in": "r²SCAN+rVV10", "starting_structure": "a measured one from the Crystallography Open Database"}, "values": {"sites": {"Eu": {"isomer_shift_mm_per_s": 0.9, "quadrupole_coupling_mm_per_s": null}}}, "ground_state": {"method": "r²SCAN+rVV10", "program": "dft", "energy_above_hull_meV_per_atom": 115, "magnetic_order": "ferromagnetic", "kind_of_order_is_decided_in_this_method": false}, "notes_on_the_results": {"notes": ["At Eu the calculation gives a quadrupole coupling eQVzz of −9.98 mm/s, from Vzz = −7.94 at 64° to its shortest bond (to O) and η = 0.72, with Vzz in 10²¹ V/m².", "No quadrupole coupling is given as a value, since the f shell isn't half full, and this calculation can't be relied on for which of its orbitals are filled.", "No hyperfine field is given, since in our tests at Eu and Gd its contact part was 3 to 8 times the whole measured field.", "The remaining notes are on the crystal's structure and ground state.", "Its Eu has a moment of about 6 μB, which marks it as trivalent, or nearly so. The real trivalent ion has no moment in its ground state, since its orbital moment, which is left out here, cancels its spin. r²SCAN+rVV10 also puts its one empty majority-spin 4f level at or just above the Fermi level, which closes any real gap or makes it far too narrow.", "The magnetic order is undecided, since the lowest states are too close to rank with confidence."]}, "run_times": {"this_property": ["r²SCAN+rVV10 single point with electric field gradients (62 atoms, 80 k-points, spin-polarised): 4.2 min on 16 vCPUs (AMD EPYC)."]}}